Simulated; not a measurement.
{"formula": "SrCaSi2P4", "space_group": "I-4", "property": "dielectric response", "method": {"name": "r²SCAN perturbation theory, at 0 K", "program": "dft", "known_error": "In our tests against measurements, in r²SCAN, electronic permittivities of main-group and closed-shell compounds were typically 4% too high (65 crystals), and static ones under 20 were 4% off (85, mostly measured at room temperature)."}, "notes": ["The indices and the reflectance, at normal incidence, hold well below the gap and above the vibrations, and the polarisability is by Clausius and Mossotti's relation. A single permittivity is a mean over directions, and the single index and the reflectance follow from the mean electronic permittivity. The principal indices are listed lowest first, and the birefringence is their spread.", "Tensors have x along a and y in the plane of a and b, and a Born tensor is that of the atom at its site's listed position, with a row for each direction of the field. An element's sites are numbered in the structure's order.", "The listed frequencies are harmonic, at Γ and transverse, with each degenerate set given once. Stability away from Γ wasn't calculated.", "The static permittivity is for a cell that keeps its shape, so it leaves out any part from a piezoelectric strain.", "The remaining notes are on the crystal's structure and ground state.", "The gap in r²SCAN is typically 20 to 30% too narrow, by our tests."], "caution": "Some of these results are doubtful; see the notes after them.", "values": {"static_permittivity": 18.1, "electronic_permittivity": 8.59, "ionic_permittivity": 9.5, "refractive_index": 2.93, "principal_refractive_indices": [2.81, 2.99, 2.99], "birefringence": 0.18, "reflectance_below_the_gap": 0.241, "electronic_polarisability_Å3_per_formula_unit": 30.6, "static_permittivity_tensor": [[14.3, 0, 0], [0, 14.3, 0], [0, 0, 25.8]], "electronic_permittivity_tensor": [[8.94, 0, 0], [0, 8.94, 0], [0, 0, 7.9]], "born_charges_e": [{"site": "Sr", "mean": 2.34, "tensor": [[2.36, -0.01, 0], [0.01, 2.36, 0], [0, 0, 2.32]]}, {"site": "Ca", "mean": 2.59, "tensor": [[2.69, 0.08, 0], [-0.08, 2.69, 0], [0, 0, 2.38]]}, {"site": "Si1", "mean": 2.38, "tensor": [[2.68, -0.73, 0], [0.73, 2.68, 0], [0, 0, 1.79]]}, {"site": "Si2", "mean": 2.52, "tensor": [[2.99, 0.69, 0], [-0.69, 2.99, 0], [0, 0, 1.57]]}, {"site": "P", "mean": -2.46, "tensor": [[-2.61, 0.09, -0.02], [0.11, -2.75, 0.11], [0.01, -0.11, -2.01]]}], "infrared_active_frequencies_cm-1": [75, 95, 117, 163, 179, 220, 255, 300, 403, 449, 469, 499], "permittivity_that_each_adds": [5.07, 0.22, 0.34, 0.19, 1.43, 0.51, 0.61, 0.0, 0.02, 0.13, 0.34, 0.64], "other_optical_frequencies_cm-1": [157, 302, 395], "highest_polar_longitudinal_frequency_cm-1": 534}, "structure": {"cell": {"a": 6.72, "c": 7.911}, "sites": [["Sr", "2a", 0, 0, 0], ["Ca", "2c", 0, 0.5, 0.25], ["Si", "2b", 0, 0, 0.5], ["Si", "2d", 0, 0.5, 0.75], ["P", "8g", 0.1649, 0.2437, 0.6318]], "relaxed_in": "r²SCAN", "starting_structure": "a calculated one from the Open Quantum Materials Database"}, "ground_state": {"method": "r²SCAN", "program": "dft", "energy_above_hull_meV_per_atom": 32, "magnetic_order": "none"}, "notes_on_the_results": {"notes": ["The k-mesh may be coarse for the vibrations. It wasn't refined further, since a small error in their forces would change the static permittivity by under 4%.", "Of the 9.50 that the ions add to the mean permittivity, 5.07 comes from the vibration at 75 cm⁻¹ (kinetic energy 70% Ca and 20% P) and 1.43 from that at 179 cm⁻¹ (52% Ca, 31% P and 15% Sr). The polar vibrations' mean frequency, weighted by what each adds and taken over inverse squares, is 96 cm⁻¹.", "The lowest optical vibration's kinetic energy is 70% Ca and 20% P, and the highest one's 53% Si and 47% P.", "The stiffness against its softest strain is too small, or too uncertain, to tell whether the structure is mechanically stable."]}, "run_times": {"this_property": ["r²SCAN DFPT Γ-point phonons, permittivity and Born charges with their ground state (8 atoms, 96 k-points, further k-points of its own for the field's response): 22 s on 16 vCPUs (AMD EPYC)."]}}